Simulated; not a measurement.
{"material": "amorphous Sb₅₄Se₄₆", "family": "selector and phase-change alloys", "design": {"base": "Sb", "second": "Se", "second_percent": 46, "third": null, "third_percent": 0, "fourth": null, "fourth_percent": 0}, "nominal_atomic_percent": {"Sb": 54.0, "Se": 46.0}, "method": "A learned potential (a NEP) cooled 6 melts of about 100 atoms (starting temperature 1200 K) at 0.7 K/ps, under 0.3 GPa, and another, PET-MAD, annealed them. r²SCAN+rVV10 then relaxed each glass's atoms and volume at 0 K. The melts were cooled under a load, which was chosen to bring six trial glasses near their measured densities. So fast a quench leaves more disorder than a real glass has, and the composition may really crystallise or unmix. VASP then calculated the cells in r²SCAN+rVV10 at one k-point, without spin. A cell counts as relaxed if no force is over 0.15 eV/Å. A learned potential proposes how the ions follow a strain or a field, and directions in which it slides are pinned. That can leave one cell's modulus a fifth too high. The moduli are Voigt's averages, an upper bound. Neighbours are counted within 0.4 Å of the sum of their covalent radii but not across four-membered rings, and their means are over the atoms. The mean bond length averages each kind of bond's median. The formation energy is from the elements' crystals and molecules, whose runs had their own cutoff and k-meshes, with no correction. The electrons' responses are plain r²SCAN's. The spectrum is of independent electrons on a finer mesh, with the empty bands raised by HSE06's shift. Tauc's line is fitted where α is 100,000 to 400,000 per cm. The index is at 1550 nm, from that spectrum alone. The index leaves out the defects' absorption, below the Tauc gap or under 0.25 eV in r²SCAN. A nearly gapless cell's index can be a fifth from the others'.", "check_against_measurements": {"summary": "Against measurements on chalcogenide films and glasses, this method's mean error, and its root-mean-square error in a change, were: density 3% low and 4% (32 cases, and 1 with no value); Young's modulus 14% low and 20% (32 cases); index 7% high and 11% (18 cases); dielectric constant κ 4% high and 24% (8 cases, and 2 with no value); Tauc gap 22% low and 29% (27 cases). Over amorphous materials of all sorts, they were 1% high and 2% for 50 bond lengths, and 1% high and 13% for 53 coordination numbers. Between like materials the Tauc gap did no better than predicting no change. There were too few cases to judge dielectric constant κ. No formation energy or thermal conductivity was compared.", "properties": {"density": {"bar": "met", "least_change_taken_as_resolved": "10%"}, "Young's modulus": {"bar": "missed, with an error in a change of 20%, against a bar of 13% and 44% for predicting no change", "least_change_taken_as_resolved": "22%"}, "refractive index": {"bar": "missed, with an error in a change of 11%, against a bar of 3.5% and 22% for predicting no change", "least_change_taken_as_resolved": "13%"}, "mean bond length": {"bar": "missed, with an error in a change of 2.7% among films, against a bar of 2% and 22% for predicting no change", "least_change_taken_as_resolved": "4%"}, "mean coordination number": {"bar": "missed, with an error in a change of 13% (15% among films), against a bar of 10% and 69% for predicting no change", "least_change_taken_as_resolved": "17%"}}, "failed": {"Tauc gap, between like materials": "an error in a change of 29%, against a bar of 9% and 24% for predicting no change"}}, "remarks": ["Tauc's line is fitted to the cells' mean r²SCAN spectrum of independent electrons, raised by that much, where α is 100,000 to 400,000 cm⁻¹."], "density_g_per_cm3": {"mean": 5.579, "standard_error": 0.03, "cells": 6}, "youngs_modulus_gpa": {"mean": 25.071, "standard_error": 1.028, "cells": 6}, "refractive_index": {"mean": 4.397, "standard_error": 0.143, "cells": 4}, "static_dielectric_constant": {"mean": 34.759, "standard_error": 1.854, "cells": 2}, "tauc_gap_ev": {"mean": 0.622, "standard_error": 0.028, "cells": 4}, "mean_coordination": {"mean": 2.777, "standard_error": 0.034, "cells": 6}, "mean_bond_length_angstrom": {"mean": 2.735, "standard_error": 0.006, "cells": 6}, "formation_energy_ev_per_atom": {"mean": -0.102, "standard_error": 0.004, "cells": 6}, "reuss_lower_bound_on_youngs_modulus_gpa": 21.723, "neighbours": {"Sb": {"Sb": {"number": 1.414, "median_distance_angstrom": 2.934}, "Se": {"number": 1.864, "median_distance_angstrom": 2.66}}, "Se": {"Sb": {"number": 2.188, "median_distance_angstrom": 2.66}}}, "spectrum": {"note": "Near and below the gap it includes the defect states that so fast a quench leaves.", "photon_energy_ev": [0.1, 0.6, 1.1, 1.6, 2.1, 2.6, 3.1, 3.6], "epsilon_2": [0.0, 7.961, 6.471, 11.392, 14.965, 17.302, 17.547, 16.283]}, "notes_on_the_results": {"remarks": ["Cell 1 gave no response to a field. The electrons didn't reach self-consistency.", "Cell 4 gave no response to a field. The electrons didn't reach self-consistency.", "HSE06's highest filled and lowest empty levels at Γ, which may be a defect's, lie 0.55, 0.76, 0.85, 0.81 eV apart in the cells. It puts the six levels on each side of the gap 0.28 eV further apart, on average, than r²SCAN does.", "The cells' own indices are 4.206, 4.240, 4.669, 4.604, and those cells' mean density is 5.556 g/cm³.", "These cells' mean spectrum absorbs at the index's wavelength (α is about 50,000 cm⁻¹), so that figure is the real part."]}, "run_times": ["melt and quench on a learned NEP in LAMMPS, and an anneal on PET-MAD-S 1.6, 6 runs (100 atoms): 1,095 to 1,286 s each on 4 vCPUs (AMD EPYC).", "r²SCAN+rVV10 relaxation in VASP, 6 runs (100 atoms): 330 to 2,841 s each on 16 vCPUs (AMD EPYC, Intel Xeon).", "r²SCAN response to a field in VASP, with no result, 2 runs: 4,171 to 6,886 s each on 16 vCPUs (AMD EPYC, Intel Xeon).", "r²SCAN+rVV10 elastic constants in VASP, 6 runs (100 atoms): 810 to 1,522 s each on 16 vCPUs (AMD EPYC, Intel Xeon).", "HSE06 levels in VASP, 4 runs (100 atoms): 167 to 272 s each on 16 vCPUs (AMD EPYC, Intel Xeon).", "r²SCAN optical spectrum in VASP, 4 runs (100 atoms): 424 to 766 s each on 16 vCPUs (AMD EPYC, Intel Xeon).", "r²SCAN response to a field in VASP, 2 runs (100 atoms): 2,387 to 7,623 s each on 16 vCPUs (AMD EPYC, Intel Xeon).", "r²SCAN+rVV10 force constants in VASP, 2 runs (100 atoms): 392 to 606 s each on 16 vCPUs (AMD EPYC)."]}